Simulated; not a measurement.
{"compound": "Lu(C12H22NO2)3", "formula": "C36H66LuN3O6", "g_per_mol": 811.9, "ligands_with_charges_guessed_from_their_bond_lengths": {"C12H22NO2": "CCC(C=C([O-])C(C)(C)C)=NCCOC, bound 2 by 1 N and 1 O, 1 by 1 N and 2 O in the start"}, "crystal": "This packing is hypothetical. The start is the measured structure of Er(C12H22NO2)3 (at 153 K, Nikki L. Edleman et al., 2002, doi:10.1021/ic020299h; COD 4318577), with its Er replaced by Lu. A real crystal of the compound, if there is one, may pack or join in another way, which would probably make it less volatile. As it's used here, it's in P2_1/c and is made of molecules, with 4 C36H66LuN3O6 in a primitive cell.", "method": "Plane-wave PAW DFT in VASP 6.6.1, at 520 eV, without spin–orbit coupling. rev-vdW-DF2 relaxed the crystal, with its cell and in its starting symmetry unless a mode at Γ proved clearly unstable, and the free molecule. r²SCAN-D4, r²SCAN+rVV10 and, in all but the dearest crystals, PBE0-D4 are single points on those structures. The compound is taken to stay this crystal and to evaporate whole: melting, other crystal forms, the loss of a ligand and decomposition weren't calculated, so a value doesn't show that it can be sublimed. Each molecule is in a cube that keeps it over 9 Å from its images, with a dipole correction. The crystal's k-mesh is 2×1×1 for its energies, in a primitive cell of 9.7×19.3×20.7 Å, and repeats over at least 10.5 Å for its relaxation. PBE0's exact exchange is cut off at 7 Å in both phases. No larger or smaller molecule was tried in the vapour. Its vibrations weren't calculated, so it has no vapour pressure, and the crystal's stability is untested.", "known_errors": ["In a check against measurements, rev-vdW-DF2 met our marks for enthalpies and temperatures, but missed our mark for changes between like compounds. They're mostly halides, carbonyls, cyclopentadienyls and β-diketonates, with no amide or alkoxide. Some vibrations, single points and gases' shapes were redone after its first scores.", "On 69 measured crystals the enthalpy's mean error was 13% in rev-vdW-DF2, 13% in r²SCAN-D4, 19% in r²SCAN+rVV10 and 11% in PBE0-D4, with biases of +8%, +3%, +17% and +3%. Part of that is the measurements', as two of one compound differ by 13% on average, in the 39 that have several. In rev-vdW-DF2 the change between 92 like pairs was off by 14 kJ/mol (81% of its mean size), with the right sign in 40 of the 53 changes of 10 kJ/mol or more.", "On 29, the kelvins at which a measured pressure is reached were off by 8%, 12%, 8% and 12%, in that order of methods, and the pressures by a mean 1.0, 1.6, 1.0 and 1.7 powers of ten. For the 16 metal-organics, hypothetical packings included, log10 of the calculated pressure over the measured one averaged +1.2, +1.9, +0.1 and +2.4, and 9 M(acac)3's entropies of sublimation were 12 to 20% too high, which r²SCAN+rVV10's high enthalpies offset.", "Hypothetical packings were off by 24% in 25 enthalpies and 15% in 6 temperatures, in rev-vdW-DF2. The worst temperature, ZrBr4's, was off by -44%.", "A second DFT program, our DFT code, repeated 44 early crystals' static energies on the same structures. It differed by a mean 1.5% in r²SCAN+rVV10, but was always lower in rev-vdW-DF2: by 4 to 7% for compounds with carbon, and by up to 18% for halides.", "In small crystals, 680 eV (six tested) or finer grids (five) moved the static energies by 0.6% at most. Another 3 Å on the least vacuum and the mesh's least repeat (eleven) moved them by up to 0.3%, or 2% in SbI3. A larger cell for the vibrations moved six crystals' entropies by up to 1.6%, and their lowest optical modes by up to 7%, but in 39 whose first cell had forces of over 0.04 eV/Å it moved the entropy by up to 6%, and in 17 of those a low mode by 10 to 58%. ", "For a random 30 early molecules of over 35 atoms, a longer search of the gas's shapes, from another seed, gained at most 0.6 kJ/mol (0.3% of the static energy). "], "spin": {"net_unpaired_electrons": "0", "about": "No other spin of the crystal's own molecule was calculated. The 4f shell of Lu is held in the core, and isn't counted."}, "sublimation": [{"change": "Lu(C12H22NO2)3, crystal → Lu(C12H22NO2)3, gas", "static_energy_kJ_per_mol": {"rev-vdW-DF2": 191.1, "r²SCAN-D4": 166.6, "r²SCAN+rVV10": 200.4, "PBE0-D4": 152.4, "range": "48.0 kJ/mol, 27% of their mean size"}, "enthalpy_at_298_K_kJ_per_mol_guessed_as_2RT_less": {"rev-vdW-DF2": 186.1, "r²SCAN-D4": 161.6, "r²SCAN+rVV10": 195.5, "PBE0-D4": 147.5, "range": "48.0 kJ/mol, 28% of their mean size"}}], "parts_of_the_first_static_energy_kJ_per_mol": {"parting_the_rigid_molecules_in_rev-vdW-DF2": 205.1, "their_relaxing_in_the_gas_in_rev-vdW-DF2": -14.0, "the_D4_term_of_r²SCAN-D4": 122.7, "the_D4_term_of_PBE0-D4": 190.6}, "in_rev-vdW-DF2": {"mean_bonds_Å": {"relaxed_crystal": {"Lu–O": 2.229, "Lu–N": 2.441}, "gas": {"Lu–O": 2.237, "Lu–N": 2.427}}, "crystal": {"density_g_per_cm3": 1.387, "short_contacts_between_molecules_Å": {"O···H": 2.38, "H···H": 2.15, "C···H": 2.73}, "space_group": "P2_1/c", "hall_symbol": "-P 2ybc", "cell_Å_and_degrees": [20.739, 9.733, 19.273, 90.0, 91.982, 90.0], "fractional_sites": "Lu 0.7440 0.9797 0.9583; O 0.9157 0.1346 0.1052; O 0.8359 0.9797 0.7107; O 0.8059 0.8216 0.9201; O 0.7130 0.1779 0.9954; O 0.6724 0.8725 0.8943; O 0.7866 0.8900 0.0686; N 0.8564 0.0770 0.9678; N 0.7399 0.1149 0.8541; N 0.6594 0.9205 0.0352; C 0.9142 0.8925 0.9116; C 0.7037 0.3324 0.9011; C 0.5748 0.8535 0.9531; C 0.9097 0.0271 0.9420; C 0.7217 0.2439 0.8456; C 0.5983 0.8898 0.0210; C 0.8646 0.7981 0.9025; C 0.6980 0.2982 0.9703; C 0.6117 0.8419 0.8948; C 0.9130 0.0988 0.1764; C 0.9025 0.9772 0.6956; C 0.8448 0.8101 0.0761; C 0.9705 0.2034 0.8738; C 0.6421 0.2995 0.7480; C 0.5389 0.7386 0.1053; C 0.8601 0.5469 0.9251; C 0.9434 0.6327 0.8448; C 0.8261 0.6415 0.8086; C 0.6581 0.5437 0.9920; C 0.7196 0.4150 0.0847; C 0.6079 0.3402 0.0482; C 0.6282 0.7007 0.7880; C 0.5721 0.9306 0.7817; C 0.5165 0.7245 0.8301; C 0.8576 0.2000 0.0799; C 0.8250 0.0551 0.7730; C 0.9720 0.1095 0.9381; C 0.7127 0.3108 0.7743; C 0.5472 0.8838 0.0759; C 0.8595 0.2123 0.0013; C 0.7550 0.0348 0.7921; C 0.6820 0.9436 0.1066; C 0.7411 0.8556 0.1209; C 0.8751 0.6560 0.8701; C 0.6714 0.4009 0.0226; C 0.5815 0.7975 0.8244; H 0.9620 0.8635 0.8951; H 0.6908 0.4367 0.8855; H 0.5238 0.8269 0.9485; H 0.9576 0.0425 0.1907; H 0.8709 0.0322 0.1858; H 0.9097 0.1907 0.2101; H 0.9069 0.9287 0.6445; H 0.9308 0.9176 0.7351; H 0.9229 0.0822 0.6934; H 0.8649 0.8203 0.1296; H 0.8790 0.8502 0.0390; H 0.8341 0.7009 0.0652; H 0.9295 0.2753 0.8738; H 0.9660 0.1425 0.8257; H 0.0152 0.2642 0.8719; H 0.6345 0.3531 0.6982; H 0.6095 0.3452 0.7857; H 0.6277 0.1917 0.7403; H 0.4997 0.7364 0.1425; H 0.5834 0.7019 0.1322; H 0.5268 0.6649 0.0634; H 0.8967 0.5481 0.9682; H 0.8597 0.4437 0.9015; H 0.8122 0.5649 0.9464; H 0.9802 0.6424 0.8873; H 0.9556 0.7061 0.8036; H 0.9471 0.5281 0.8232; H 0.8353 0.7183 0.7680; H 0.7767 0.6568 0.8262; H 0.8296 0.5378 0.7859; H 0.6409 0.6124 0.0327; H 0.6202 0.5410 0.9504; H 0.7015 0.5913 0.9709; H 0.6994 0.4826 0.1245; H 0.7655 0.4608 0.0691; H 0.7301 0.3143 0.1086; H 0.5884 0.4061 0.0891; H 0.6158 0.2363 0.0696; H 0.5714 0.3331 0.0053; H 0.6747 0.7510 0.7794; H 0.6065 0.6684 0.7376; H 0.6375 0.6075 0.8194; H 0.6189 0.9811 0.7749; H 0.5406 0.0030 0.8086; H 0.5499 0.9086 0.7302; H 0.5206 0.6330 0.8638; H 0.4990 0.6906 0.7782; H 0.4793 0.7922 0.8509; H 0.8533 0.3035 0.1035; H 0.8154 0.1382 0.0947; H 0.8356 0.1658 0.7647; H 0.8575 0.0180 0.8156; H 0.9815 0.1702 0.9855; H 0.0125 0.0372 0.9346; H 0.7446 0.2661 0.7358; H 0.7259 0.4202 0.7793; H 0.5576 0.9574 0.1183; H 0.5010 0.9171 0.0515; H 0.8172 0.2727 0.9835; H 0.9024 0.2726 0.9885; H 0.7231 0.0599 0.7468; H 0.7474 0.9254 0.8039; H 0.6466 0.9195 0.1462; H 0.6958 0.0531 0.1129; H 0.7631 0.8764 0.1729; H 0.7294 0.7447 0.1171"}, "gas": {"Lu(C12H22NO2)3": {"search": "The learned potential OrbMol-v2 relaxed 72 shaken starts, with any groups turned, and no other isomer tried. DFT relaxed the shape that it has in the crystal's start, and the potential's lowest. The second ended lower, by 1.2 kJ/mol.", "ligand_atoms_at_bonding_distance": "Lu has 3 N and 4 O", "dipole_D": 3.78, "structure_Å": "Lu -0.075 0.110 0.378; O 3.236 -2.817 1.947; O -1.291 -2.057 -4.097; O -1.544 -1.452 0.279; O 1.798 1.195 0.476; O -1.632 1.373 -0.422; O 0.291 -0.847 2.633; N 1.215 -1.980 -0.028; N 0.508 0.339 -1.923; N -0.572 1.681 2.134; C -0.611 -3.573 -0.162; C 2.539 1.656 -1.718; C -2.364 2.972 1.147; C 0.780 -3.214 -0.190; C 1.521 0.975 -2.469; C -1.465 2.654 2.206; C -1.686 -2.719 0.038; C 2.606 1.800 -0.342; C -2.400 2.358 -0.099; C 3.755 -2.704 3.261; C -1.209 -3.437 -4.417; C -0.010 -2.202 3.007; C 1.958 -4.566 -1.990; C 1.091 2.479 -4.460; C -0.537 4.715 3.356; C -3.795 -2.889 1.345; C -3.287 -4.697 -0.315; C -3.850 -2.389 -1.119; C 2.810 3.871 0.986; C 4.637 3.351 -0.646; C 4.387 1.960 1.415; C -2.478 3.273 -2.401; C -4.265 3.987 -0.796; C -4.220 1.629 -1.637; C 3.302 -1.574 1.244; C -0.233 -1.646 -3.229; C 1.705 -4.390 -0.485; C 1.671 1.139 -3.977; C -1.570 3.579 3.413; C 2.656 -1.730 -0.124; C -0.533 -0.216 -2.797; C 0.351 1.452 3.238; C 0.148 0.044 3.754; C -3.143 -3.202 -0.015; C 3.625 2.738 0.328; C -3.353 2.829 -1.211; H -0.825 -4.626 -0.336; H 3.290 2.167 -2.318; H -3.054 3.790 1.338; H 3.647 -3.685 3.743; H 3.201 -1.944 3.848; H 4.826 -2.419 3.250; H -1.278 -4.064 -3.506; H -0.260 -3.676 -4.937; H -2.052 -3.668 -5.082; H 0.623 -2.499 3.861; H 0.204 -2.839 2.146; H -1.075 -2.285 3.286; H 2.425 -3.671 -2.430; H 1.015 -4.744 -2.529; H 2.624 -5.424 -2.175; H 1.244 2.603 -5.543; H 1.574 3.322 -3.943; H 0.011 2.542 -4.258; H 0.494 4.331 3.376; H -0.662 5.402 4.206; H -0.655 5.292 2.426; H -3.328 -3.479 2.151; H -4.868 -3.139 1.317; H -3.689 -1.821 1.585; H -2.806 -5.319 0.457; H -2.854 -4.960 -1.294; H -4.356 -4.965 -0.341; H -3.793 -1.315 -0.897; H -4.911 -2.682 -1.181; H -3.384 -2.562 -2.103; H 3.479 4.551 1.538; H 2.067 3.460 1.684; H 2.271 4.458 0.224; H 5.336 3.997 -0.091; H 4.144 3.973 -1.409; H 5.230 2.576 -1.157; H 5.058 2.640 1.966; H 5.003 1.162 0.969; H 3.691 1.499 2.131; H -1.853 4.140 -2.128; H -3.114 3.559 -3.254; H -1.815 2.455 -2.712; H -3.687 4.881 -0.510; H -4.918 3.710 0.047; H -4.913 4.265 -1.642; H -3.591 0.792 -1.969; H -4.884 1.919 -2.468; H -4.847 1.279 -0.801; H 4.363 -1.268 1.120; H 2.783 -0.788 1.825; H 0.744 -1.712 -3.758; H -0.185 -2.308 -2.348; H 2.651 -4.283 0.061; H 1.224 -5.302 -0.096; H 1.199 0.310 -4.522; H 2.746 1.103 -4.217; H -2.581 4.011 3.424; H -1.467 3.018 4.355; H 2.806 -0.783 -0.669; H 3.199 -2.506 -0.687; H -0.711 0.401 -3.694; H -1.478 -0.223 -2.233; H 0.254 2.150 4.085; H 1.382 1.540 2.850; H 0.895 -0.221 4.527; H -0.867 -0.076 4.181"}}}, "run_times": ["r²SCAN single point on a molecule, to choose its spin, in VASP (112 atoms): 172 s on 32 vCPUs (AMD EPYC).", "rev-vdW-DF2 relaxation of a crystal and its cell in VASP (448 atoms): 7,528 s on 32 vCPUs (AMD EPYC).", "single points on a crystal, up to r²SCAN+rVV10, in VASP (448 atoms): 4,914 s on 32 vCPUs (Intel Xeon).", "single points on a crystal, up to PBE0, in VASP (448 atoms): 17,039 s on 32 vCPUs (Intel Xeon).", "rev-vdW-DF2 single point on a molecule in its crystal's shape, in VASP (112 atoms): 313 s on 32 vCPUs (AMD EPYC).", "a search of a molecule's shapes, with the learned potential OrbMol-v2 (112 atoms): 1,313 s on 8 vCPUs (AMD EPYC).", "rev-vdW-DF2 relaxation of a molecule in VASP, 2 runs (112 atoms): 1,542 to 2,736 s each on 32 vCPUs (AMD EPYC).", "single points on a molecule, up to r²SCAN+rVV10, in VASP (112 atoms): 1,503 s on 32 vCPUs (AMD EPYC).", "single points on a molecule, up to PBE0, in VASP (112 atoms): 772 s on 32 vCPUs (AMD EPYC)."]}